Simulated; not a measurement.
{"formula": "Sr2UP3", "space_group": "C2/m", "property": "band gap", "method": {"name": "HSE06, without phonons or spin–orbit coupling", "program": "dft", "known_error": "We have no test on such magnets, and in our tests on four magnetic dioxides of actinides HSE06 missed the measured gap by 0.3 eV on average."}, "notes": ["Spin–orbit coupling, which is left out, splits a partly filled f shell, and may change this gap markedly.", "Coordinates of k are in the reciprocal axes of the conventional cell.", "The remaining notes are on the crystal's structure and ground state.", "A partly filled 5f shell has several states in r²SCAN, and a calculation can end in one that is up to 0.1 eV per atom above the lowest, with another gap and another ranking of the magnetic orders.", "The ground state's moments on uranium are the spins alone, without the orbital moments that spin–orbit coupling brings. The real moments on uranium, and their order, may be quite different, or they may vanish.", "r²SCAN+rVV10 can choose the wrong magnetic order, or give one to a crystal that really has none."], "values": {"band_gap_eV": 1.54, "gap_type": "indirect", "valence_top_at": "zone-boundary point k = (0, 1, 0.5)", "conduction_bottom_at": "zone-boundary point k = (0, 1, 0)", "least_direct_gap_eV": 1.58, "least_direct_gap_at": "zone-boundary point k = (0.5, 0.5, −0.5)", "band_gap_with_spin_orbit_eV": null}, "structure": {"cell": {"a": 7.275, "b": 12.601, "c": 7.334, "beta": 109.43}, "sites": [["Sr", "2a", 0, 0, 0], ["Sr", "2d", 0, 0.5, 0.5], ["Sr", "4g", 0, 0.3389, 0], ["U", "4h", 0, 0.1675, 0.5], ["P", "4i", 0.2122, 0, 0.7175], ["P", "8j", 0.2461, 0.1808, 0.2828]], "relaxed_in": "r²SCAN+rVV10", "starting_structure": "a calculated one from the Alexandria database"}, "ground_state": {"method": "r²SCAN+rVV10", "program": "dft", "energy_above_hull_meV_per_atom": 0, "band_gap_eV": 1.03, "band_gap_with_spin_orbit_eV": 0.8, "magnetic_order": "antiferromagnetic"}, "notes_on_the_results": {"notes": ["HSE06 with spin–orbit coupling isn't set up here for magnets. The change that the coupling makes in r²SCAN+rVV10 would leave a gap of 1.31 eV, but what it does to this partly filled shell there needn't hold in HSE06."]}, "run_times": {"this_property": ["HSE06 single point with band energies (12 atoms, 3×3×3 k-mesh, bands at 8 k-points, spin-polarised): 6.3 min on 16 vCPUs (AMD EPYC).", "PBEsol+U single point, with its SCF unconverged (12 atoms, 8 k-points, spin-polarised): 47 s on 4 vCPUs (AMD EPYC).", "PBEsol+U single point, 2 runs (12 atoms, 8 k-points, spin-polarised): 27 s to 2.4 min each on 4 vCPUs (AMD EPYC).", "PBEsol+U search for the lowest filling of the orbitals (12 atoms, 8 k-points, spin-polarised, light settings): 2.3 min on 4 vCPUs (AMD EPYC).", "HSE06 single point with band energies, with its SCF unconverged, 2 runs (12 atoms, 3×3×3 k-mesh, bands at 8 k-points, spin-polarised): 69 to 77 s each on 16 vCPUs (AMD EPYC).", "Together these used 2.7 vCPU-hours."]}}